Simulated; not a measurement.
{"formula": "KBaI2Br", "space_group": "Cmcm", "property": "electric field gradients and quadrupole couplings", "method": {"name": "r²SCAN+rVV10", "program": "dft", "known_error": "In our tests on 74 crystals, 83 quadrupole couplings of various elements lay typically 10% from the measured ones, and within 25% four times in five, though small ones can be far off."}, "notes": ["The gradients are for atoms at rest. Vzz is the tensor's principal value of largest size. A coupling is the size of eQVzz/h, for the isotope's tabulated quadrupole moment Q (Stone, IAEA, INDC(NDS)-0833, 2021).", "Spin–orbit coupling is left out, which can move the gradients at and beside I. In our tests it moved some heavy elements' by next to nothing, and Bi's in Bi₂Se₃ by over half.", "The remaining notes are on the crystal's structure and ground state.", "The gap of a halide in r²SCAN+rVV10 is typically 25 to 35% too narrow, by our tests.", "With spin–orbit coupling a gap in r²SCAN+rVV10 is usually too narrow, so it needn't be nearer the real one than the gap without."], "structure": {"cell": {"a": 4.88, "b": 15.531, "c": 11.41}, "sites": [["K", "4c", 0, 0.2669, 0.25], ["Ba", "4a", 0, 0, 0], ["I", "8f", 0, 0.3526, 0.5654], ["Br", "4c", 0, 0.9094, 0.25]], "relaxed_in": "r²SCAN+rVV10", "starting_structure": "a calculated one from the Alexandria database"}, "values": {"sites": {"K": {"Vzz_1e21_V_per_m2": -0.57, "asymmetry": 0.27, "isotope": "39K", "quadrupole_coupling_size_MHz": 0.83, "highest_NQR_line_MHz": 0.42}, "Ba": {"Vzz_1e21_V_per_m2": -4.13, "asymmetry": 0.52, "isotope": "137Ba", "quadrupole_coupling_size_MHz": 23.6, "highest_NQR_line_MHz": 12.3}, "I": {"Vzz_1e21_V_per_m2": -7.51, "asymmetry": 0.12, "isotope": "127I", "quadrupole_coupling_size_MHz": 125, "highest_NQR_line_MHz": 37.4}, "Br": {"Vzz_1e21_V_per_m2": -1.88, "asymmetry": 0.79, "Vzz_axis": "along a", "isotope": "79Br", "quadrupole_coupling_size_MHz": 14.0, "highest_NQR_line_MHz": 7.71}}}, "ground_state": {"method": "r²SCAN+rVV10", "program": "dft", "energy_above_hull_meV_per_atom": 85, "magnetic_order": "none"}, "notes_on_the_results": {"notes": ["By Löwdin's projections, Br's p orbital along the axis of Vzz holds 1.89 electrons, and the two across it 1.84 each on average. These counts move charge from anions to cations, so they compare only between sites with like neighbours, and to about 0.03 electron. In our tests an imbalance of under 0.2 electron followed the gradient poorly."]}, "run_times": {"this_property": ["r²SCAN+rVV10 single point with electric field gradients (10 atoms, 96 k-points): 42 s on 4 vCPUs (Intel Xeon).", "r²SCAN+rVV10 single point (10 atoms, 96 k-points): 57 s on 4 vCPUs (Intel Xeon).", "Together these used 6.6 vCPU-minutes."]}}